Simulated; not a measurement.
{"formula": "Y4ScAl5", "space_group": "P4/mmm", "property": "Bader charges", "method": {"name": "r²SCAN, with Bader's analysis of the density", "program": "our DFT code", "known_error": "In our tests on over 100 crystals, our DFT code's and VASP's mean charges of an element differed by 0.01 e in the median, and by about 0.3 e at most, in perchlorates, where our DFT code's match a calculation with all the electrons."}, "notes": ["Sites are numbered by element in the order of the structure's list, and are given only where an element's atoms differ by 0.05 e or more.", "A Bader charge is not an oxidation state: in a salt it's usually smaller, and in an alloy it also counts how the atoms share the space.", "Our own script averages the atoms' charges, and gives any maximum of the density on a bond between two like atoms of a non-metal or metalloid to those atoms.", "Electrons between the atoms, as in an electride, count as an atom's unless the density has a maximum there."], "structure": {"cell": {"a": 3.543, "c": 17.933}, "sites": [["Y", "2g", 0, 0, 0.1906], ["Y", "2g", 0, 0, 0.3966], ["Sc", "1a", 0, 0, 0], ["Al", "1d", 0.5, 0.5, 0.5], ["Al", "2h", 0.5, 0.5, 0.0853], ["Al", "2h", 0.5, 0.5, 0.2933]], "relaxed_in": "r²SCAN", "starting_structure": "a calculated one from the Alexandria database"}, "values": {"mean_charges_e": {"Y": 1.33, "Sc": 1.29, "Al": -1.32}, "charges_of_unlike_sites_e": {"Al1": -1.33, "Al2": -1.28, "Al3": -1.36}, "mean_basin_volumes_Å3": {"Y": 17.7, "Sc": 12.9, "Al": 28.3}}, "ground_state": {"method": "r²SCAN", "program": "our DFT code", "energy_above_hull_meV_per_atom": 43, "magnetic_order": "none"}, "run_times": {"this_property": ["Our DFT code, r²SCAN single point with Bader charges (10 atoms, 392 k-points): 20 s on 4 vCPUs (AMD EPYC)."]}}